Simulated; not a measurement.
{"formula": "Tl2TeI6", "space_group": "P2_1/c", "property": "relaxed structure and ground state", "method": {"name": "rev-vdW-DF2", "program": "VASP 6.6.1", "in_general": "The crystal is relaxed with density functional theory in VASP, a plane-wave PAW code, using rev-vdW-DF2, a nonlocal van der Waals functional, with spin. DFT starts from a learned potential's guess (PET-MAD or PET-OMat) where that lies near the starting structure, and from the starting structure too where the guess goes far. A few collinear magnetic orders are tried wherever a moment survives, and the relaxation keeps the starting symmetry unless such an order lowers it. All this is at 0 K, for perfectly ordered crystals, without zero-point energy, spin–orbit coupling or a Hubbard U. VASP gives the energies, forces and stresses, and our own optimiser moves the atoms and the cell, with the stress corrected for the finite cutoff.", "caveats": ["Spin–orbit coupling, which is left out, may narrow this gap. In our tests on 202 insulators with thallium, pooled over methods from PBE and r²SCAN to hybrids and G₀W₀, it took 0.15 eV off the gap in the median, and up to 1.0."]}, "structure": {"cell": {"a": 7.726, "b": 8.283, "c": 13.625, "beta": 123.77}, "sites": [["Tl", "4e", 0.289, 0.093, 0.7542], ["Te", "2a", 0, 0, 0], ["I", "4e", 0.1645, 0.0028, 0.2559], ["I", "4e", 0.2292, 0.6923, 0.0378], ["I", "4e", 0.3606, 0.1964, 0.0442]], "relaxed_in": "rev-vdW-DF2", "starting_structure": "a measured one from the Crystallography Open Database", "before_relaxation": {"space_group": "P2_1/c", "cell": {"a": 7.765, "b": 8.174, "c": 13.756, "beta": 124.2}, "sites": [["Tl", "4e", 0.2902, 0.0815, 0.7551], ["Te", "2a", 0, 0, 0], ["I", "4e", 0.1817, 0.0024, 0.2526], ["I", "4e", 0.2366, 0.7084, 0.025], ["I", "4e", 0.3555, 0.1926, 0.0439]]}}, "values": {"volume_Å3_per_atom": 40.26, "density_g_per_cm3": 5.95, "formation_energy_eV_per_atom": -0.378, "band_gap_eV": 1.4, "least_direct_gap_eV": 1.53, "magnetic_order": "none"}, "measured": ["Measured at an unlisted temperature: a = 7.765 Å, b = 8.174 Å, c = 13.756 Å and β = 124.20° (Journal of Alloys and Compounds 367, 115, 2004; COD 1533514). The relaxed volume is 0.4% larger. In the measured cell, the relaxed fractional coordinates put every atom within 0.26 Å of its measured place."], "notes_on_the_results": {"notes": ["Relaxed Tl₂TeI₆: space group P2_1/c, 18 atoms in the primitive cell, 40.26 Å³ per atom, 5.95 g/cm³", "Neighbours: Tl has 8 I at 3.49 to 3.85 Å [1 more I at 4.37 Å]. Te has 6 I (2 at 2.97 and 4 at 2.98 Å) [TeI₆ octahedron]. I1 has 1 Te at 2.97 Å and 2 Tl at 3.49 and 3.52 Å. I2 has 1 Te at 2.98 Å and 3 Tl (1 at 3.60, 1 at 3.65 and 1 at 3.85 Å). I3 has 1 Te at 2.98 Å and 3 Tl (1 at 3.51, 1 at 3.65 and 1 at 3.77 Å).", "DFT ends in this structure both from the starting structure and from a learned potential's guess.", "Formation energy: −0.378 eV per atom, from hcp Tl (space group P6_3/mmc), trigonal Te (space group P3_121) and solid I₂ (space group Cmce).", "Magnetism: no moments survive from a start with parallel spins.", "Band gap (rev-vdW-DF2): 1.40 eV, indirect, from a point near k = (0.01, 0.17, −0.23) to the zone-boundary point k = (0.5, 0, 0). The least direct gap is 1.53 eV, at the zone-boundary point k = (0.5, 0, 0). Spin–orbit coupling, which is left out, may narrow this gap. In our tests on 202 insulators with thallium, pooled over methods from PBE and r²SCAN to hybrids and G₀W₀, it took 0.15 eV off the gap in the median, and up to 1.0. Here k is in the reciprocal axes of the conventional cell."]}, "run_times": {"this_calculation": ["VASP, rev-vdW-DF2 single point, 2 runs (18 atoms, 8 k-points, spin-polarised, light settings): 1.9 to 3.5 min each on 32 vCPUs.", "The learned potential PET-OMat, finite-difference Hessian to precondition DFT's relaxation, 4 runs (18 atoms): 8 to 10 s each on 4 vCPUs (AMD EPYC), summing to 36 s.", "VASP, rev-vdW-DF2 relaxation, 4 runs (18 atoms): from 5.2 min (8 k-points, 5 steps) to 7.2 min (36 k-points, 3 steps) on 32 vCPUs (AMD EPYC), summing to 24 min.", "VASP, rev-vdW-DF2 single point with band energies (18 atoms, 18 k-points, bands at 158 k-points): 9.7 min on 32 vCPUs (AMD EPYC).", "Together these used 21 vCPU-hours."]}}